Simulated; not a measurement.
{"formula": "Nb5Si3", "space_group": "I4/mcm", "property": "relaxed structure and ground state", "method": {"name": "vdW-DF2", "program": "VASP 6.6.1", "in_general": "The crystal is relaxed with density functional theory in VASP, a plane-wave PAW code, using vdW-DF2, a nonlocal van der Waals functional, with spin. DFT starts from a learned potential's guess (PET-MAD or PET-OMat) where that lies near the starting structure, and from the starting structure too where the guess goes far. A few collinear magnetic orders are tried wherever a moment survives, and the relaxation keeps the starting symmetry unless such an order lowers it. All this is at 0 K, for perfectly ordered crystals, without zero-point energy, spin–orbit coupling or a Hubbard U. VASP gives the energies, forces and stresses, and our own optimiser moves the atoms and the cell, with the stress corrected for the finite cutoff."}, "structure": {"cell": {"a": 6.707, "c": 12.133}, "sites": [["Nb", "4c", 0, 0, 0], ["Nb", "16l", 0.1657, 0.6657, 0.1494], ["Si", "4a", 0, 0, 0.25], ["Si", "8h", 0.3706, 0.8706, 0]], "relaxed_in": "vdW-DF2", "starting_structure": "a measured one from the Crystallography Open Database", "before_relaxation": {"space_group": "I4/mcm", "cell": {"a": 6.57, "c": 11.884}, "sites": [["Nb", "4c", 0, 0, 0], ["Nb", "16l", 0.166, 0.666, 0.15], ["Si", "4a", 0, 0, 0.25], ["Si", "8h", 0.375, 0.875, 0]]}}, "values": {"volume_Å3_per_atom": 17.06, "density_g_per_cm3": 6.68, "formation_energy_eV_per_atom": -0.434, "band_gap_eV": 0.0, "magnetic_order": "none"}, "measured": ["Measured at an unlisted temperature: a = 6.570 Å and c = 11.884 Å (Monatshefte für Chemie 86, 859, 1955; COD 1528784). The relaxed volume is 6.4% larger. In the measured cell, the relaxed fractional coordinates put every atom within 0.05 Å of its measured place. One Si atom's nearest Si in the measured crystal lies at 2.32 Å, and in the relaxed one those two lie 2.45 Å apart. Either the calculation or the measurement may be at fault, since published coordinates are often much less sure than the cell."], "notes_on_the_results": {"notes": ["Relaxed Nb₅Si₃: space group I4/mcm, 16 atoms in the primitive cell, 17.06 Å³ per atom, 6.68 g/cm³", "Neighbours: Nb1 has 6 Si (4 at 2.63 and 2 at 3.03 Å) and 8 Nb at 3.09 Å. Nb2 has 5 Si (1 at 2.66, 2 at 2.69 and 2 at 2.78 Å) and 11 Nb at 2.92 to 3.62 Å. Si1 has 10 Nb (8 at 2.78 and 2 at 3.03 Å). Si2 has 1 Si at 2.46 Å and 8 Nb (2 at 2.63, 2 at 2.66 and 4 at 2.69 Å).", "Formation energy: −0.434 eV per atom, from bcc Nb (space group Im-3m) and Si (space group Fd-3m).", "Magnetism: no moments. No lower state came from starting with parallel spins.", "Band gap (vdW-DF2): none, so it is a metal. The density of states at the Fermi level, averaged over about 0.1 eV, is 0.43 per eV per atom."]}, "run_times": {"this_calculation": ["VASP, vdW-DF2 single point, 4 runs (16 atoms): from 66 s (5×5×5 k-mesh, light settings) to 3.2 min (5×5×5 k-mesh, spin-polarised, light settings) on 32 vCPUs, summing to 8.3 min.", "The learned potential PET-OMat, finite-difference Hessian to precondition DFT's relaxation, 2 runs (16 atoms): 12 to 15 s each on 4 vCPUs (AMD EPYC).", "VASP, vdW-DF2 relaxation, 2 runs (16 atoms): 4.8 min (75 k-points, 4 steps) and 5.6 min (200 k-points, 3 steps) on 32 vCPUs (AMD EPYC).", "VASP, vdW-DF2 single point with band energies (16 atoms, 200 k-points, bands at 61 k-points): 4.0 min on 32 vCPUs (AMD EPYC).", "Together these used 12 vCPU-hours."]}}